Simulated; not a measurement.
{"formula": "SrCl2F8", "space_group": "I422", "property": "effective masses", "method": {"name": "r²SCAN without spin–orbit coupling or phonons, as the bare bands' conductivity masses, averaged over each edge's carriers at 300 K", "program": "The DFT code and BoltzTraP2 26.3.1", "known_error": "We have no test on bands as narrow as its holes', whose masses depend strongly on the functional, and whose real carriers often hop as small polarons, while in our tests the electrons' masses of 12 semiconductors were 8% off HSE06's."}, "notes": ["A carrier's mass is the harmonic mean over directions.", "The distance to the next band is the least at one k-point, among the states within 0.1 eV of the edge.", "A density-of-states mass gives the effective density of states at 300 K, and can lie under the conductivity mass where a band isn't parabolic.", "Values are capped at 50 mₑ. A heavier mass is only rough, and the interpolation's noise can make it far too light.", "Coordinates of k are in the reciprocal axes of the conventional cell.", "The remaining notes are on the crystal's structure and ground state.", "The gap of a halide in r²SCAN is typically 25 to 35% too narrow, by our tests."], "structure": {"cell": {"a": 5.768, "c": 10.531}, "sites": [["Sr", "2a", 0, 0, 0], ["Cl", "4d", 0, 0.5, 0.25], ["F", "16k", 0.1526, 0.3384, 0.8722]], "relaxed_in": "r²SCAN", "starting_structure": "a calculated one from the Alexandria database"}, "values": {"electron_mass_mₑ": 1.9, "electron_masses_by_direction_mₑ": {"in the ab plane": 2.1, "along c": 1.6}, "electron_density_of_states_mass_mₑ": 1.7, "effective_density_of_conduction_states_at_300_K_per_cm3": 5.8e+19, "conduction_bottom_at": "zone-boundary point k = (0, 0, 1)", "distance_to_the_next_conduction_band_eV": 0.19, "hole_mass_mₑ": 42, "hole_masses_by_direction_mₑ": {"in the ab plane": "over 50", "along c": 26}, "hole_density_of_states_mass_mₑ": 25, "effective_density_of_valence_states_at_300_K_per_cm3": 3.2e+21, "valence_top_at": "near k = (0, 0, 0.43)", "distance_to_the_next_valence_band_eV": 0.0}, "ground_state": {"method": "r²SCAN", "program": "dft", "energy_above_hull_meV_per_atom": 33, "magnetic_order": "none"}, "notes_on_the_results": {"notes": ["Holes, whose edge lies at a point near k = (0, 0, 0.43): 59 mₑ in the ab plane and 26.1 along c, with a harmonic mean of 41.6. Their density-of-states mass, with all bands and valleys, is 25.5 mₑ. At the edge's own wavevector, the next band lies 0.11 eV lower. Among the states within 0.1 eV of the edge, that vertical distance falls to zero."]}, "run_times": {"this_property": ["r²SCAN single point with band energies, 3 runs (11 atoms, 75 k-points): from 5 s (bands at 1 k-point) to 19 s (bands at 38 k-points) on 4 vCPUs (Intel Xeon), summing to 32 s.", "r²SCAN single point with band energies, 3 runs (11 atoms, 75 k-points): from 14 s (bands at 170 k-points) to 19 s (bands at 320 k-points) on 16 vCPUs (Intel Xeon), summing to 48 s.", "BoltzTraP2, band interpolation and Boltzmann transport (11 atoms, 6 bands, 188 irreducible k-points): 6 s on 4 vCPUs (AMD EPYC).", "Together these used 15 vCPU-minutes."]}}